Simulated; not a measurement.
{"formula": "SrNiReO6", "space_group": "C2", "property": "Bader charges", "method": {"name": "r²SCAN+U (U = 2.4 eV on Ni), with Bader's analysis of the density", "program": "our DFT code", "known_error": "In our tests on over 100 crystals, our DFT code's and VASP's mean charges of an element differed by 0.01 e in the median, and by about 0.3 e at most, in perchlorates, where our DFT code's match a calculation with all the electrons."}, "notes": ["A Bader charge is not an oxidation state: in a salt it's usually smaller, and in an alloy it also counts how the atoms share the space.", "Our own script averages the atoms' charges, and gives any maximum of the density on a bond between two like atoms of a non-metal or metalloid to those atoms.", "The values leave out spin–orbit coupling.", "The remaining notes are on the crystal's structure and ground state.", "In our tests on oxides, the gap in r²SCAN with a U missed measured ones by 0.5 eV on average, and was about as often too wide as too narrow.", "r²SCAN+U can choose the wrong magnetic order, or give one to a crystal that really has none."], "caution": "The crystal's structure or ground state is in some doubt; see the notes after the results.", "structure": {"cell": {"a": 5.205, "b": 8.668, "c": 5.317, "beta": 92.24}, "sites": [["Sr", "2a", 0, 0, 0], ["Ni", "2b", 0, 0.6777, 0.5], ["Re", "2b", 0, 0.3395, 0.5], ["O", "4c", 0.1162, 0.5144, 0.696], ["O", "4c", 0.1731, 0.2141, 0.7203], ["O", "4c", 0.1975, 0.8264, 0.6847]], "relaxed_in": "r²SCAN+U (U = 2.4 eV on Ni)", "starting_structure": "a calculated one from the Alexandria database"}, "values": {"mean_charges_e": {"Sr": 1.72, "Ni": 1.49, "Re": 3.1, "O": -1.05}, "mean_basin_volumes_Å3": {"Sr": 17.6, "Ni": 7.6, "Re": 8.7, "O": 14.3}}, "ground_state": {"method": "r²SCAN+U", "program": "our DFT code", "energy_above_hull_meV_per_atom": 87, "magnetic_order": "ferromagnetic", "kind_of_order_is_decided_in_this_method": false}, "notes_on_the_results": {"notes": ["The remaining notes are on the crystal's structure and ground state.", "The magnetic order is undecided, since the lowest states are too close to rank with confidence.", "The gap depends on the order: in r²SCAN+U and on the same k-points, another state, with opposed spins and no net moment, has a gap that is 0.11 eV wider."]}, "run_times": {"this_property": ["Our DFT code, r²SCAN+U single point with Bader charges (9 atoms, 384 k-points, spin-polarised): 2.2 min on 16 vCPUs (Intel Xeon)."]}}